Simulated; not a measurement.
{"material": "amorphous SiO₂/largely crystalline HfO₂ with an oxide layer of 50% B and 50% La", "family": "dipole layers between amorphous silica and largely crystalline hafnia", "design": {"dopant": "B", "codopant": "La", "share": 50}, "added_cations_1e14_per_cm2": {"B": 3.63, "La": 3.63}, "method": "Learned potentials made this structure. NEP89 quenched the two films, and PET-MAD relaxed them, and then, with every mass set to 25 u, melted the middle of the stack at 5000 K, held it at 3200 K for 4.5 ps, cooled it to 1400 K in 9 ps and then to 100 K, and relaxed it. r²SCAN at 500 eV (PAW, Γ point, dipole correction) then relaxed it for up to 12 steps, towards 0.12 eV/Å. Atoms tagged 0 stayed where the potentials put them, and those tagged 2 moved as one body. The undoped stacks' and crystalline oxides' values were calculated beforehand in the DFT code, with the same PAW files. A threshold shift is the vacuum step of a blank, which is the same stack with a layer of HfO₂, less this stack's.", "check_against_measurements": "This method missed its check: for six elements, differences between mean shifts were 0.32 V off, where 0.25 was allowed and predicting no change gives 0.44. That supports a large change's direction, and not its size. The other quantities are unchecked.", "limits": "There is no silicon channel, gate metal or fixed charge, and the layer was put at the interface by hand. The potentials have no explicit long-range electrostatics. PET-MAD's energies favour large dipoles more than r²SCAN's do, so it probably exaggerates differences between layers. The slab's free faces can set its gap. The melt's height is fixed by an assumed volume for each oxide, which the added thickness mostly repeats.", "note": "This is one small glass. Its step scatters from glass to glass by 0.6 to 1.2 V, depending on the layer, so only the mean of many is a prediction. A state's shares are as the DFT code divides it among the atoms, and another division would give other shares.", "zero_of_the_shifts": "The blank only adds HfO₂ to HfO₂, which should shift nothing, yet its vacuum step lies 0.26 ± 0.05 V from that of the stack with no layer, for an unknown cause. So the zero of these shifts is unsure by about that much, and those from the blank were mostly more negative than the measured ones.", "threshold_shift_of_all_cells_V": {"mean": -0.439, "standard_error": 0.071, "cells": 127, "mean_from_the_stack_with_no_layer": -0.179}, "r2SCAN": {"vacuum_step_hafnia_less_silica_eV": -0.663, "slab_gap_eV": 3.981, "highest_filled_state_shares": {"Si": 0.01, "O": 0.92, "Hf": 0.02, "La": 0.03, "B": 0.02}, "lowest_empty_state_shares": {"Si": 0.03, "O": 0.37, "Hf": 0.04, "La": 0.53, "B": 0.03}, "threshold_shift_V": -0.733, "largest_force_left_eV_per_angstrom": 0.105, "dopants": {"B": {"effective_coordination_number": 3.19, "oxygen_bond_angstrom": 1.399, "share_of_its_oxygens_on_Si": 0.31, "share_of_its_oxygens_on_Hf": 0.46}, "La": {"effective_coordination_number": 4.99, "oxygen_bond_angstrom": 2.415, "share_of_its_oxygens_on_Si": 0.19, "share_of_its_oxygens_on_Hf": 0.67}}, "Si_O_Si_bridges": 43, "oxygens_on_one_Si": 10, "O_O_bonds": 0}, "structure_from_the_learned_potentials": {"cell_angstrom": [10.5, 10.5, 29.0], "elements": "Si O O Si O O O O O O O O O O Si O O O O Si O Si O Si O O O Si O O Si O Si Si O O O O O Si O O Si Si Si Si Si O O O O O O Si Si O O O Si Si Si Si O O O O O O Si Si O O O O Hf O O Hf Hf O O Hf O O O O O Hf Hf O O Hf Hf O O Hf O O O O O Hf O O O Hf Hf Hf O O Hf O O O Hf O O O O O O O O Hf O Hf Hf Hf Hf O O O O O O O O Hf Hf Hf Hf O O O O O O La B O O O La B O B O O O O La La O B", "tags": "10011111001101001000000010101101100110010001010000011001001111001111100122122122222111111222112121112121222112121222112211221121211122121222111111111111111111111111", "positions_angstrom": [[5.294, 5.135, 9.886], [6.033, 1.217, 6.312], [3.886, 8.082, 8.628], [3.216, 3.174, 11.067], [0.659, 0.142, 14.044], [1.564, 6.297, 11.7], [9.902, 0.633, 10.001], [6.41, 4.012, 10.239], [4.447, 2.524, 8.039], [1.002, 2.716, 5.275], [4.014, 2.633, 12.321], [7.951, 1.969, 11.346], [8.086, 0.843, 7.998], [1.491, 7.997, 9.767], [3.244, 1.565, 8.568], [6.092, 9.52, 7.844], [1.725, 3.681, 11.421], [9.304, 9.105, 8.047], [6.905, 5.936, 6.04], [1.547, 9.244, 5.879], [5.449, 5.414, 8.291], [9.769, 4.477, 8.508], [0.288, 3.91, 7.408], [2.596, 6.413, 6.002], [5.672, 8.279, 12.806], [10.462, 9.365, 5.6], [7.878, 9.951, 10.252], [6.982, 0.121, 7.014], [5.526, 0.36, 13.917], [3.888, 4.441, 10.274], [2.14, 1.703, 5.89], [10.395, 4.77, 12.67], [5.396, 9.268, 14.203], [4.805, 9.402, 8.815], [7.857, 9.764, 5.946], [8.815, 3.434, 9.34], [3.341, 8.123, 11.683], [8.753, 5.523, 7.818], [1.642, 5.239, 5.404], [1.409, 0.868, 15.303], [5.622, 3.816, 6.139], [9.032, 7.354, 5.983], [8.516, 5.862, 6.254], [8.7, 0.541, 11.172], [4.952, 2.414, 6.488], [10.345, 9.542, 13.234], [9.152, 8.893, 6.411], [4.192, 6.049, 5.982], [2.104, 0.169, 5.338], [2.278, 7.878, 5.297], [9.487, 4.816, 5.392], [2.918, 1.924, 10.069], [0.785, 8.814, 12.143], [5.515, 5.344, 6.655], [2.284, 7.912, 8.379], [5.272, 9.236, 10.358], [2.138, 6.531, 7.557], [2.01, 1.713, 7.526], [8.874, 10.329, 8.989], [1.798, 7.838, 11.345], [0.776, 4.957, 11.291], [7.859, 3.462, 10.661], [3.814, 0.082, 8.406], [1.738, 9.137, 7.482], [0.111, 5.109, 9.808], [9.114, 10.372, 12.57], [5.403, 6.541, 10.77], [1.43, 10.162, 16.407], [4.929, 8.008, 11.368], [0.465, 4.179, 5.817], [3.65, 2.209, 5.54], [6.541, 8.622, 15.137], [7.273, 10.059, 23.658], [2.025, 3.048, 23.676], [7.536, 8.255, 19.504], [2.025, 10.052, 23.664], [4.468, 6.545, 23.725], [2.344, 8.315, 19.586], [5.897, 3.048, 22.184], [9.712, 3.052, 23.722], [7.272, 3.055, 23.652], [0.652, 10.053, 22.192], [9.714, 6.555, 23.716], [0.81, 6.622, 19.992], [1.049, 8.215, 17.908], [0.902, 10.008, 19.904], [0.66, 2.198, 15.88], [4.542, 2.129, 14.188], [5.08, 2.868, 18.049], [2.025, 6.555, 23.674], [4.468, 3.042, 23.72], [0.654, 3.054, 22.201], [2.13, 4.94, 19.501], [8.626, 3.048, 19.771], [10.038, 4.802, 21.906], [4.934, 10.129, 18.616], [2.061, 8.3, 21.712], [0.494, 1.48, 18.229], [6.172, 8.506, 18.125], [8.663, 4.475, 14.237], [7.309, 8.302, 21.707], [10.194, 6.672, 18.108], [10.036, 8.304, 21.9], [5.641, 5.725, 15.364], [2.064, 4.805, 21.719], [8.567, 8.303, 23.289], [3.317, 1.295, 23.297], [7.642, 1.354, 19.694], [3.37, 6.605, 19.579], [7.311, 4.81, 21.703], [2.032, 1.249, 19.562], [4.468, 10.045, 23.722], [6.273, 6.526, 20.014], [9.714, 10.053, 23.715], [8.564, 1.303, 23.286], [7.308, 1.303, 21.7], [1.434, 3.099, 20.092], [6.545, 4.376, 17.809], [10.036, 1.306, 21.902], [4.781, 1.296, 21.901], [6.369, 1.151, 18.147], [3.639, 4.244, 18.33], [4.786, 4.799, 21.91], [3.317, 8.295, 23.298], [6.236, 10.016, 20.15], [2.56, 8.38, 16.105], [8.564, 4.802, 23.289], [10.194, 10.006, 18.063], [5.899, 10.048, 22.19], [5.987, 3.025, 20.037], [1.157, 7.395, 14.921], [3.618, 8.736, 17.816], [2.061, 1.307, 21.712], [4.785, 8.296, 21.907], [3.461, 9.984, 20.006], [7.274, 6.554, 23.668], [5.33, 2.382, 16.142], [0.655, 6.553, 22.198], [5.903, 6.549, 22.195], [3.32, 4.796, 23.302], [7.467, 4.636, 19.615], [8.975, 8.351, 17.981], [3.92, 8.928, 14.804], [9.626, 6.697, 15.917], [3.671, 1.384, 18.379], [2.835, 1.381, 14.812], [3.789, 4.216, 14.803], [4.958, 6.44, 17.765], [10.317, 7.484, 15.04], [8.754, 10.222, 19.541], [8.658, 6.239, 19.268], [0.969, 5.114, 17.823], [1.687, 4.836, 15.606], [10.18, 2.005, 17.032], [5.964, 3.737, 14.083], [5.123, 4.603, 14.752], [3.035, 6.471, 16.447], [9.389, 3.167, 17.105], [8.235, 4.48, 11.87], [9.307, 0.8, 16.755], [7.722, 2.759, 15.757], [7.42, 6.769, 14.389], [9.622, 8.357, 14.168], [9.084, 4.501, 12.965]]}, "structure_after_r2SCAN": {"cell_angstrom": [10.5, 10.5, 29.0], "elements": "Si O O Si O O O O O O O O O O Si O O O O Si O Si O Si O O O Si O O Si O Si Si O O O O O Si O O Si Si Si Si Si O O O O O O Si Si O O O Si Si Si Si O O O O O O Si Si O O O O Hf O O Hf Hf O O Hf O O O O O Hf Hf O O Hf Hf O O Hf O O O O O Hf O O O Hf Hf Hf O O Hf O O O Hf O O O O O O O O Hf O Hf Hf Hf Hf O O O O O O O O Hf Hf Hf Hf O O O O O O La B O O O La B O B O O O O La La O B", "tags": "10011111001101001000000010101101100110010001010000011001001111001111100122122122222111111222112121112121222112121222112211221121211122121222111111111111111111111111", "positions_angstrom": [[5.278, 5.131, 9.876], [6.033, 1.217, 6.312], [3.886, 8.082, 8.628], [3.218, 3.186, 11.021], [0.738, 0.241, 13.884], [1.608, 6.305, 11.666], [9.889, 0.649, 9.991], [6.393, 4.018, 10.25], [4.447, 2.524, 8.039], [1.002, 2.716, 5.275], [4.108, 2.654, 12.201], [7.926, 1.977, 11.32], [8.086, 0.843, 7.998], [1.491, 7.995, 9.754], [3.244, 1.565, 8.568], [6.092, 9.52, 7.844], [1.746, 3.69, 11.45], [9.304, 9.105, 8.047], [6.905, 5.936, 6.04], [1.547, 9.244, 5.879], [5.449, 5.414, 8.291], [9.769, 4.477, 8.508], [0.288, 3.91, 7.408], [2.596, 6.413, 6.002], [5.743, 8.258, 12.74], [10.462, 9.365, 5.6], [7.873, 9.954, 10.246], [6.982, 0.121, 7.014], [5.634, 0.373, 13.706], [3.852, 4.452, 10.2], [2.14, 1.703, 5.89], [10.428, 4.822, 12.656], [5.512, 9.307, 14.078], [4.805, 9.402, 8.815], [7.857, 9.764, 5.946], [8.798, 3.433, 9.313], [3.36, 8.145, 11.671], [8.753, 5.523, 7.818], [1.642, 5.239, 5.404], [1.534, 0.892, 15.155], [5.622, 3.816, 6.139], [9.032, 7.354, 5.983], [8.516, 5.862, 6.254], [8.686, 0.556, 11.158], [4.952, 2.414, 6.488], [10.398, 9.601, 13.171], [9.152, 8.893, 6.411], [4.192, 6.049, 5.982], [2.104, 0.169, 5.338], [2.278, 7.878, 5.297], [9.487, 4.816, 5.392], [2.868, 1.931, 10.05], [0.785, 8.841, 12.062], [5.515, 5.344, 6.655], [2.284, 7.912, 8.379], [5.286, 9.239, 10.345], [2.138, 6.531, 7.557], [2.01, 1.713, 7.526], [8.873, 10.33, 8.988], [1.819, 7.851, 11.328], [0.807, 4.97, 11.277], [7.85, 3.471, 10.642], [3.814, 0.082, 8.406], [1.738, 9.137, 7.482], [0.125, 5.097, 9.798], [9.121, 10.393, 12.547], [5.386, 6.537, 10.738], [1.543, 10.154, 16.219], [4.941, 8.002, 11.341], [0.465, 4.179, 5.817], [3.65, 2.209, 5.54], [6.695, 8.742, 15.01], [7.421, 10.018, 23.475], [2.173, 3.007, 23.492], [7.67, 8.21, 19.322], [2.173, 10.012, 23.48], [4.616, 6.504, 23.541], [2.483, 8.29, 19.406], [6.045, 3.007, 22.001], [9.86, 3.011, 23.538], [7.42, 3.014, 23.468], [0.8, 10.012, 22.008], [9.862, 6.514, 23.532], [0.942, 6.597, 19.809], [1.189, 8.192, 17.715], [1.04, 9.966, 19.714], [0.801, 2.217, 15.758], [4.672, 2.13, 14.046], [5.197, 2.84, 17.894], [2.173, 6.514, 23.491], [4.616, 3.002, 23.536], [0.802, 3.013, 22.017], [2.261, 4.904, 19.322], [8.759, 3.004, 19.606], [10.186, 4.762, 21.723], [5.073, 10.097, 18.44], [2.209, 8.26, 21.529], [0.64, 1.458, 18.073], [6.318, 8.467, 17.948], [8.686, 4.52, 14.182], [7.457, 8.261, 21.524], [10.347, 6.642, 17.95], [10.184, 8.263, 21.717], [5.777, 5.74, 15.185], [2.212, 4.764, 21.536], [8.715, 8.262, 23.106], [3.465, 1.254, 23.114], [7.772, 1.316, 19.512], [3.492, 6.573, 19.409], [7.459, 4.77, 21.52], [2.17, 1.214, 19.39], [4.616, 10.004, 23.539], [6.416, 6.484, 19.828], [9.862, 10.012, 23.532], [8.712, 1.262, 23.103], [7.456, 1.263, 21.517], [1.589, 3.064, 19.912], [6.682, 4.335, 17.632], [10.184, 1.265, 21.719], [4.929, 1.255, 21.717], [6.499, 1.127, 17.959], [3.77, 4.226, 18.153], [4.934, 4.758, 21.726], [3.465, 8.254, 23.114], [6.376, 9.985, 19.962], [2.672, 8.365, 15.956], [8.712, 4.762, 23.106], [10.318, 9.987, 17.89], [6.047, 10.008, 22.006], [6.123, 2.985, 19.855], [1.316, 7.428, 14.678], [3.753, 8.703, 17.651], [2.209, 1.267, 21.529], [4.933, 8.256, 21.723], [3.609, 9.949, 19.834], [7.422, 6.513, 23.485], [5.423, 2.37, 15.986], [0.803, 6.513, 22.014], [6.051, 6.508, 22.011], [3.468, 4.755, 23.119], [7.615, 4.596, 19.436], [9.116, 8.316, 17.814], [4.055, 8.975, 14.706], [9.849, 6.667, 15.767], [3.807, 1.359, 18.22], [2.955, 1.399, 14.659], [3.919, 4.249, 14.623], [5.069, 6.402, 17.615], [10.491, 7.495, 14.896], [8.89, 10.193, 19.363], [8.8, 6.191, 19.085], [1.118, 5.09, 17.648], [1.824, 4.803, 15.438], [10.321, 2.016, 16.903], [6.084, 3.723, 13.923], [5.26, 4.614, 14.571], [3.143, 6.462, 16.273], [9.542, 3.187, 16.988], [8.298, 4.497, 11.808], [9.43, 0.822, 16.616], [7.842, 2.751, 15.691], [7.556, 6.858, 14.327], [9.731, 8.422, 14.141], [9.116, 4.539, 12.922]]}, "run_times": ["melt and quench of 2 cells with the learned potential PET-MAD, 64 runs (164 atoms): 2,577 to 6,967 s each on 4 vCPUs (AMD EPYC, Intel Xeon).", "r²SCAN relaxation, 128 runs (164 atoms): 108 to 1,309 s each on 16 vCPUs (AMD EPYC, Intel Xeon).", "HSE06 single point, 4 runs (164 atoms): 462 to 639 s each on 16 vCPUs (AMD EPYC)."]}